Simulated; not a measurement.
{"formula": "KMnF3", "space_group": "I4/mcm", "property": "altermagnetism and spin splitting", "method": {"name": "r²SCAN+U (U = 1.7 eV on Mn)", "program": "dft", "known_error": "Its classing of a given order agreed with a second analysis for all 137 antiferromagnets in our tests, and r²SCAN overstated the largest splitting by 40% in the one metal that we set against photoemission (Yang et al., arXiv:2405.12575)."}, "notes": ["The splittings leave out spin–orbit coupling, and are between each band and the same band of the other spin at its k-point. A mean splitting is over a mesh of 1,009 k-points that is skewed to keep off the planes where symmetry allows no splitting. Bands are paired in order of energy, which understates a splitting where they cross.", "The remaining notes are on the crystal's structure and ground state.", "In our tests on five chlorides and bromides, the gap in r²SCAN with a U was up to 1.5 eV too narrow. We have tested no fluoride, whose gap may be several eV too narrow.", "r²SCAN+U can choose the wrong magnetic order, or give one to a crystal that really has none."], "values": {"is_altermagnet": true, "largest_spin_moment_within_a_sphere_μB": 4.24, "wave_type": "g", "mean_splitting_in_the_top_1_eV_of_filled_states_eV": 0.001, "mean_splitting_in_the_bottom_1_eV_of_empty_states_eV": 0.002, "largest_splitting_in_those_filled_states_eV": 0.004, "is_clearly_below_other_sorts_of_order": true, "best_other_order_less_best_altermagnet_meV_per_magnetic_atom": 4.8}, "measured": ["Measured on KMnF3 (Pnma): ordered moment 4.8 μB (for Mn, 10 K, neutron powder diffraction)."], "structure": {"cell": {"a": 5.883, "c": 8.43}, "sites": [["K", "4b", 0, 0.5, 0.25], ["Mn", "4c", 0, 0, 0], ["F", "4a", 0, 0, 0.25], ["F", "8h", 0.2143, 0.7143, 0]], "relaxed_in": "r²SCAN+U (U = 1.7 eV on Mn)", "starting_structure": "a calculated one from the Materials Project"}, "ground_state": {"method": "r²SCAN+U", "program": "dft", "energy_above_hull_meV_per_atom": 0, "magnetic_order": "antiferromagnetic"}, "notes_on_the_results": {"notes": ["In the calculated order, spins are opposed in all of the Mn–Mn pairs at 4.16 Å and in all at 4.22 Å. The real crystal's pattern can be another.", "It is an altermagnet, of g-wave type. No translation or inversion takes one spin's atoms to the other's, but a twofold rotation does. So the two spins' bands are split, with a sign that changes across four surfaces through Γ. Of the orders that were searched, the best that isn't an altermagnet lies 4.8 meV per Mn higher. That compares the best order of each sort on the structure and k-points of the search's rougher runs, and so leaves out what each gains by relaxing. An order that alternates from cell to cell is no altermagnet. For each of the 3 distinct ways to double the cell, the one that is most like this order was also run, with no atom moved from this order's own relaxed structure. The lowest of those, which alternates across the (110) planes, lies 9.6 meV per Mn higher. The energy that is given for the best other order counts the lowest of the doubled cells too.", "The remaining notes are on the crystal's structure and ground state.", "The crystal's relaxation began in space group P4/mbm with 20 atoms in the primitive cell, and ended within 0.03 Å of the higher symmetry of space group I4/mcm."]}, "run_times": {"this_property": ["r²SCAN+U single point with band energies (10 atoms, 7×7×7 k-mesh, bands at 504 k-points, spin-polarised): 15 s on 16 vCPUs (AMD EPYC).", "r²SCAN+U single point, 3 runs (spin-polarised): from 12 s (10 atoms, 128 k-points) to 24 s (20 atoms, 64 k-points) on 4 vCPUs (AMD EPYC), summing to 52 s.", "r²SCAN+U single point (20 atoms, 64 k-points, spin-polarised): 11 s on 16 vCPUs (AMD EPYC).", "Together these used 10 vCPU-minutes."]}}